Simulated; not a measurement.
{"formula": "C6H4N4O3Zn", "space_group": "P2_1/c", "property": "point defect", "of": {"defect": "N vacancy", "site": ["N", "4e", 0.3609, 0.022, 0.8852]}, "method": {"name": "DD-RSH-CAM supercell at one k-point, with the atoms held where r²SCAN+rVV10 left them after a search in PBEsol, and corrected for its size", "program": "VASP 6.6.1, with our DFT code for the band gap and the permittivities, and pydefect 0.10.1 for the correction", "known_error": "Seven anion vacancies' levels were 0.2 eV from measured ones on average."}, "notes": ["Only the nearest neighbours are listed, so longer bonds may be left out.", "In our tests on nine oxides of Zn, Cd or main-group metals, DD-RSH-CAM's gap was always wider than the measured one, by 0.7 eV on average. So this gap may be too wide, and levels may lie nearer one edge or both than is given.", "The remaining notes are on the crystal's structure and ground state.", "r²SCAN makes azides too stable beside N₂. So an azide can seem stable though the real one would release energy by giving off N₂.", "The gap in r²SCAN+rVV10 is typically 20 to 30% too narrow, by our tests."], "caution": "Some of these results are doubtful; see the notes after them.", "structure": {"cell": {"a": 8.023, "b": 6.039, "c": 15.501, "beta": 99.05}, "sites": [["Zn", "4e", 0.0827, 0.0982, 0.2287], ["C", "4e", 0.1175, 0.6396, 0.9123], ["C", "4e", 0.1983, 0.7058, 0.5627], ["C", "4e", 0.2103, 0.6235, 0.0042], ["C", "4e", 0.3161, 0.0552, 0.5295], ["C", "4e", 0.397, 0.6174, 0.1684], ["C", "4e", 0.41, 0.0563, 0.6126], ["O", "4e", 0.0068, 0.7109, 0.3964], ["O", "4e", 0.1616, 0.5051, 0.8585], ["O", "4e", 0.2884, 0.5469, 0.699], ["N", "4e", 0.1285, 0.0899, 0.7757], ["N", "4e", 0.2472, 0.0575, 0.8327], ["N", "4e", 0.291, 0.7124, 0.6431], ["N", "4e", 0.3609, 0.022, 0.8852], ["H", "4e", 0.1207, 0.56, 0.5482], ["H", "4e", 0.3265, 0.1884, 0.484], ["H", "4e", 0.4689, 0.63, 0.2333], ["H", "4e", 0.4964, 0.1898, 0.634]], "relaxed_in": "r²SCAN+rVV10", "starting_structure": "a measured one from the Crystallography Open Database"}, "values": {"host_band_gap_eV": 6.01, "stable_charges": [1, 0], "further_charges_may_be_stable": true, "transition_levels": [{"charges": "+1/0", "above_valence_band_eV": 4.42, "below_conduction_band_eV": 1.59}]}, "ground_state": {"method": "r²SCAN+rVV10", "program": "our DFT code", "energy_above_hull_meV_per_atom": 365, "magnetic_order": "none"}, "notes_on_the_results": {"notes": ["Charges from +3 to −1 were calculated, in a supercell of 144 atoms whose images lie 10.0 Å apart. There, at one mean-value k-point, away from Γ, VASP relaxed eleven defect structures with PBEsol, and then, with r²SCAN+rVV10, the best at each charge that the defect held. A relaxation stops, often at its first step in the second functional, once it is predicted to gain under 4 meV more in the first or 8 meV in the second, and that gain is counted. One that runs out of steps may have up to 50 meV left. The size correction (after Kumagai and Oba) uses a static permittivity of 3.8 to 5.2 by axis. Of three sites it is on the one that is lowest at a charge of +3, by 0.00 and 1.38 eV in PBEsol. Its other charges were started only there, and on another site its levels may differ. Of the four sites that N has, only three were calculated.", "VASP then ran DD-RSH-CAM on three of the defect's structures and on the perfect cell, with the atoms held. Those are the states that were stable in r²SCAN or might become so, and the hybrid hasn't tested any other charge. The valence-band top is the perfect cell's highest level, moved by r²SCAN's step from its k-point to the true top, and the gap of 6.0 eV is DD-RSH-CAM's by our DFT code. DD-RSH-CAM's share of exact exchange falls from 100% at short range to 32% at long range, which is the inverse of the crystal's electronic permittivity, and is half way between at 0.4 Å.", "As the Fermi level rises through the gap, the defect's charge seems to go from +1 to 0. (+1/0) lies 4.42 eV above the valence-band top and 1.59 eV below the conduction-band bottom. No negative state was found to be stable in the gap.", "Counting from the valence-band top, the study from r²SCAN+rVV10's energies, in HSE06's gap of 4.2 eV, has (+1/0) at 3.18 eV; (0/−1) at 4.18 eV. That puts (+1/0) 1.05 eV and (0/−1) 0.05 eV below HSE06's conduction-band bottom.", "At a charge of +1, one N atom nearby moves 1.1 Å, to lie between two empty sites, and then has 1 N at 1.11 Å, while one other N atom moves 0.9 Å towards the site. At a charge of 0, with one unpaired electron and 64% of the atoms' spin on one N, its nearest N (at first 1.14 Å away) moves about 0.1 Å inwards.", "At a charge of +1, DD-RSH-CAM leaves a force of 3.2 eV/Å, net of any in the perfect cell, on an atom, so that state might gain up to some tenths of an eV by relaxing.", "The study in r²SCAN has these doubts, which the hybrid hasn't tested. A separate search, for the crystal's doping limits, found this defect lower, with a formation energy at the valence-band top of 3.58 eV at a charge of −1, though perhaps on another site. So a stable charge or a level may be missing or wrong here."]}, "run_times": {"this_property": ["Our DFT code, r²SCAN DFPT permittivity and Born charges with their ground state (72 atoms, 12 k-points, further k-points of its own for the field's response): 62 s on 16 vCPUs (Intel Xeon).", "Our DFT code, RPA@r²SCAN dielectric matrix at one q-point with its ground state (72 atoms, 2 k-points, 3,094 empty bands, 100 eV screening cutoff): 4.8 min on 16 vCPUs (AMD EPYC).", "Our DFT code, DD-RSH-CAM single point (72 atoms, 9 k-points): 4.8 min on 16 vCPUs (Intel Xeon).", "Our DFT code, DD-RSH-CAM's screened stand-in single point with band energies (72 atoms, 9 k-points, bands at 4 k-points): 11 min on 16 vCPUs (Intel Xeon).", "Our DFT code, r²SCAN single point, 2 runs (72 atoms): 9 s (12 k-points) and 19 s (48 k-points) on 16 vCPUs (AMD EPYC).", "Our DFT code, r²SCAN single point with band energies, 4 runs (72 atoms): from 14 s (32 k-points, bands at 4 k-points) to 33 s (12 k-points, bands at 61 k-points) on 16 vCPUs (AMD EPYC), summing to 99 s.", "Our DFT code, HSE06 single point with band energies (72 atoms, 9 k-points, bands at 5 k-points): 7.0 min on 16 vCPUs (AMD EPYC).", "Our DFT code, r²SCAN DFPT Γ-point phonons, permittivity and Born charges with their ground state (72 atoms, 12 k-points, further k-points of its own for the field's response): 4.0 min on 16 vCPUs (AMD EPYC).", "pydefect, finite-size charge corrections, 12 runs: 2 to 4 s each on 4 vCPUs, summing to 32 s.", "Its runs, timed or not, include those on the perfect crystal, and the semilocal search for the defect's structures."]}}